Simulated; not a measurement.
{"formula": "CeCr(BO3)2", "space_group": "R-3", "property": "lattice thermal conductivity", "of": {"temperature_K": 300}, "method": {"name": "the phonons' Boltzmann equation with three-phonon, four-phonon and isotope scattering but none by spins, and wave-like tunnelling between branches, on forces from r²SCAN+U", "program": "The DFT code, phono3py 4.13 and FourPhonon 1.3, with our own scripts for the force constants", "known_error": "In our test of r²SCAN near 300 K on 44 crystals that are bonded in three dimensions, it lay typically 13% above single crystals' measured values and 50% above polycrystals', and one in ten was off by a factor of 2. None of those was a metal or a magnet, or held hydrogen."}, "notes": ["The crystal is taken as perfectly ordered, and any mixing of its elements on one kind of site, as in a solid solution, would usually lower the conductivity, and greatly if their masses differ widely.", "The conductivity is a mean over directions, for the perfect lattice as it is at 0 K, whether or not that survives to this temperature.", "The force constants were fitted to the forces in 140 randomly displaced supercells, with Born charges found by perturbation theory with PBEsol+U, on the crystal as relaxed in that, with a U of 4 eV on Ce and 2.8 eV on Cr.", "The forces are those of the ferromagnetic state that was calculated, at 0 K. Heat that the spins carry is left out, and so is their scattering of phonons. That scattering would lower the lattice's part, above all where the spins are disordered. In our test at 300 K, MnF₂, MnO and MnTe, and NiO and Fe₂O₃ with a U, came out at 0.7 to 1.4 times their measured conductivities, but Cr₂O₃ at 3.4 times.", "The strongest bonds set the cubic forces' share, which says little of a loosely held atom.", "The carriers' medians are weighted by the heat that each mode carries, and that of the free path needn't be the product of the other two. These medians follow whichever modes still carry the heat, so more scattering can raise them.", "Branches are counted from the lowest at each wavevector.", "The phonons' mesh has 1,089 wavevectors, and a listed mode's share of the heat is that of all its equivalent wavevectors together. The modes nearest Γ also stand for the longer waves that the mesh misses, so their shares, and those of the lowest frequencies, depend on the mesh.", "Tunnelling between branches is in the conductivity, and is left out of the shares of the heat and of the medians.", "The heat capacity and the diffusivity too are the vibrations' alone.", "Wavevectors q are in the reciprocal axes of the conventional cell.", "The remaining notes are on the crystal's structure and ground state.", "In our tests on oxides, the gap in r²SCAN with a U missed measured ones by 0.5 eV on average, and was about as often too wide as too narrow.", "r²SCAN+U can choose the wrong magnetic order, or give one to a crystal that really has none."], "values": {"conductivity_W_per_m_K": 6.8, "conductivity_by_axis_W_per_m_K": {"a": 7.6, "b": 7.6, "c": 5.2}, "isotopically_pure_conductivity_W_per_m_K": 6.8, "conductivity_in_100_nm_grains_W_per_m_K": 4.6, "conductivity_by_axis_within_one_100_nm_grain_W_per_m_K": {"a": 5.3, "b": 5.3, "c": 3.1}, "frequency_below_which_heat_is_carried_in_100_nm_grains_cm-1": {"50%": 87, "90%": 285}, "percent_of_heat_by_the_lowest_three_branches_in_100_nm_grains": 58, "lattice_thermal_diffusivity_mm2_per_s": 2.8, "isochoric_heat_capacity_MJ_per_m3_K": 2.41, "heat_carriers": {"median_free_path_nm": 36, "median_speed_km_per_s": 3.4, "median_lifetime_ps": 11, "percent_of_heat_capacity_that_carries_half_the_heat": 0.79}, "frequency_below_which_heat_is_carried_cm-1": {"50%": 64, "90%": 248}, "percent_of_heat_by_frequency_cm-1": {"0 to 50": 29, "50 to 100": 39, "100 to 150": 9, "150 to 200": 7, "200 to 250": 4, "250 to 300": 4, "300 to 350": 1, "over 350": 5}, "percent_of_heat_by_branch": {"1": 22, "2": 26, "3": 24, "4": 5, "5": 5, "6": 5, "7 to 30": 14}, "modes_that_carry_the_most_heat": [{"branch": 3, "at": "q = (1/11, 0, 0)", "equivalent_wavevectors": 6, "frequency_cm-1": 58, "speed_km_per_s": 7.6, "lifetime_ps": 25, "percent_of_heat": 8.3}, {"branch": 2, "at": "q = (1/11, 0, 0)", "equivalent_wavevectors": 6, "frequency_cm-1": 33, "speed_km_per_s": 4.8, "lifetime_ps": 37, "percent_of_heat": 5.0}, {"branch": 3, "at": "q = (0, 0, 1/3)", "equivalent_wavevectors": 2, "frequency_cm-1": 41, "speed_km_per_s": 5.9, "lifetime_ps": 60, "percent_of_heat": 4.2}, {"branch": 2, "at": "q = (1/11, 0, 1/3)", "equivalent_wavevectors": 6, "frequency_cm-1": 33, "speed_km_per_s": 3.7, "lifetime_ps": 50, "percent_of_heat": 3.5}, {"branch": 1, "at": "q = (0, 1/11, 1/3)", "equivalent_wavevectors": 6, "frequency_cm-1": 35, "speed_km_per_s": 3.7, "lifetime_ps": 43, "percent_of_heat": 3.0}, {"branch": 3, "at": "q = (0, 1/11, 1/3)", "equivalent_wavevectors": 6, "frequency_cm-1": 65, "speed_km_per_s": 6.5, "lifetime_ps": 13, "percent_of_heat": 2.9}, {"branch": 3, "at": "q = (1/11, 0, 1/3)", "equivalent_wavevectors": 6, "frequency_cm-1": 72, "speed_km_per_s": 6.7, "lifetime_ps": 12, "percent_of_heat": 2.8}, {"branch": 2, "at": "q = (0, 1/11, 1/3)", "equivalent_wavevectors": 6, "frequency_cm-1": 42, "speed_km_per_s": 5.1, "lifetime_ps": 19, "percent_of_heat": 2.5}], "heat_capacity_weighted_anharmonic_linewidth_percent_of_frequency": 1.7, "cubic_forces_at_classical_thermal_displacements_percent_of_harmonic": 13, "four_phonon_percent_of_heat_carrying_phonons_scattering": 6, "tunnelling_percent_of_conductivity": 5}, "structure": {"cell": {"a": 4.851, "c": 16.059}, "sites": [["Ce", "3a", 0, 0, 0], ["Cr", "3b", 0, 0, 0.5], ["B", "6c", 0, 0, 0.2362], ["O", "18f", 0.0295, 0.41, 0.9068]], "relaxed_in": "r²SCAN+U (U = 1 eV on Ce and 1 eV on Cr)", "starting_structure": "a calculated one from the Alexandria database"}, "ground_state": {"method": "r²SCAN+U", "program": "dft", "energy_above_hull_meV_per_atom": 7, "magnetic_order": "ferromagnetic"}, "notes_on_the_results": {"notes": ["The conductivity would be 7% higher without four-phonon scattering, and 1% lower in the relaxation-time approximation.", "Our own correction for the longest sound waves, which phono3py's mesh samples poorly, gives 14% of the conductivity.", "The grains' walls are taken to scatter every phonon. The conductivity in grains includes 0.30 W/(m K) of tunnelling, which was calculated again with the walls' scattering added to the modes' widths. The values by axis within one grain include tunnelling.", "Tunnelling isn't calculated again for the mean values without four-phonon scattering and with one isotope of each element, but is held at 0.31 W/(m K).", "By the fitted force constants, the lowest optical mode at Γ is 111 cm⁻¹, moving the atoms mostly perpendicular to c, with 47% of its kinetic energy on Ce, 38% on O and 11% on Cr; and the lowest mode of the waves that double the cell, at q = (0, 1/2, 1), is 50 cm⁻¹, moving the atoms mostly perpendicular to c, with 68% of its kinetic energy on Ce and 21% on O. A mode can be low because its atoms are heavy, so these shares needn't show which atom is held most loosely.", "A separate calculation of its harmonic spectrum, by frozen waves, found no imaginary mode at its own wavevectors."]}, "run_times": {"this_property": ["Drawing of randomly displaced supercells: 1 s on 4 vCPUs (AMD EPYC).", "r²SCAN+U single point, with its SCF unconverged, 10 runs (spin-polarised): from 2.5 min (40 atoms, 12 k-points) to 7.7 min (50 atoms, 16 k-points) on 16 vCPUs, summing to 50 min.", "r²SCAN+U single point, 145 runs (spin-polarised): from 60 s (30 atoms, 18 k-points) to 15 min (50 atoms, 16 k-points) on 16 vCPUs, summing to 11 h.", "r²SCAN+U single point (50 atoms, 40 k-points, spin-polarised): 16 min on 32 vCPUs (Intel Xeon).", "PBEsol+U single point, 6 runs (10 atoms, spin-polarised): from 6 s (4×4×4 k-mesh, light settings) to 50 s (98 k-points) on 4 vCPUs (Intel Xeon), summing to 1.9 min.", "PBEsol+U search for the lowest filling of the orbitals, 2 runs (10 atoms, 25 k-points, spin-polarised, light settings): 4 to 32 s each on 4 vCPUs (Intel Xeon).", "PBEsol+U relaxation (10 atoms, 98 k-points, spin-polarised, 6 steps): 54 s on 4 vCPUs (Intel Xeon).", "PBEsol+U single point with band energies (10 atoms, 432 k-points, bands at 139 k-points, spin-polarised): 11 s on 16 vCPUs (Intel Xeon).", "PBEsol+U single point with band energies, 2 runs (10 atoms, 432 k-points, spin-polarised): 21 s (bands at 43 k-points) and 21 s (bands at 38 k-points) on 4 vCPUs (Intel Xeon).", "PBEsol+U DFPT permittivity and Born charges with their ground state (10 atoms, 196 k-points, 256-point k-mesh for the field's response in a reduced basis, 720-point k-mesh for the sum of the electric susceptibility, spin-polarised): 2.7 min on 16 vCPUs (Intel Xeon).", "phono3py and FourPhonon, phonon Boltzmann transport with three-phonon scattering and randomly sampled four-phonon processes, after a fit of force constants to given forces (10 atoms, 1,089 three-phonon q-points): 3.3 min on 16 vCPUs (Intel Xeon).", "Together these used 197 vCPU-hours."]}}